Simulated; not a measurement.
{"formula": "In2UBr2Cl4", "space_group": "C2/m", "property": "Bader charges", "method": {"name": "r²SCAN+U (U = 1 eV on uranium), with Bader's analysis of the density", "program": "our DFT code", "known_error": "In our tests on over 100 crystals, our DFT code's and VASP's mean charges of an element differed by 0.01 e in the median, and by about 0.3 e at most, in perchlorates, where our DFT code's match a calculation with all the electrons."}, "notes": ["A Bader charge is not an oxidation state: in a salt it's usually smaller, and in an alloy it also counts how the atoms share the space.", "Our own script averages the atoms' charges, and gives any maximum of the density on a bond between two like atoms of a non-metal or metalloid to those atoms.", "The values leave out spin–orbit coupling.", "The remaining notes are on the crystal's structure and ground state.", "The ground state's moments on uranium are the spins alone, without the orbital moments that spin–orbit coupling brings. The real moments on uranium, and their order, may be quite different, or they may vanish.", "In our tests on UO₂, CeO₂ and CeF₃, the gap in r²SCAN+U was about 1 to 3 eV too narrow (against the measured gaps in Chen and Kaltsoyannis, J. Phys. Chem. C 126, 11426, 2022; Lukens et al., Chemical Science, 2023; and Itoh et al., Journal of Luminescence, 2009).", "r²SCAN+U can choose the wrong magnetic order, or give one to a crystal that really has none."], "caution": "The crystal's structure or ground state is in some doubt; see the notes after the results.", "values": {"mean_charges_e": {"In": 0.81, "U": 2.36, "Br": -0.64, "Cl": -0.68}, "mean_basin_volumes_Å3": {"In": 34.1, "U": 19.4, "Br": 40.5, "Cl": 32.7}}, "structure": {"cell": {"a": 12.887, "b": 7.217, "c": 6.783, "beta": 95.12}, "sites": [["In", "4i", 0.2991, 0, 0.7522], ["U", "2a", 0, 0, 0], ["Br", "4i", 0.1385, 0, 0.3405], ["Cl", "8j", 0.1201, 0.2507, 0.8525]], "relaxed_in": "r²SCAN+U (U = 1 eV on uranium)", "starting_structure": "a calculated one from the Alexandria database"}, "ground_state": {"method": "r²SCAN+U", "program": "our DFT code", "energy_above_hull_meV_per_atom": 79, "magnetic_order": "ferromagnetic", "kind_of_order_is_decided_in_this_method": false}, "notes_on_the_results": {"notes": ["The basins leave out 5% of the cell, where the density is under 0.001 electrons per bohr³.", "The remaining notes are on the crystal's structure and ground state.", "The magnetic order is undecided, since the lowest states are too close to rank with confidence."]}, "run_times": {"this_property": ["Our DFT code, r²SCAN+U single point with Bader charges (9 atoms, 144 k-points, spin-polarised): 72 s on 16 vCPUs (Intel Xeon)."]}}